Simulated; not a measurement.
{"formula": "MnTaMoO6", "space_group": "P4_2nm", "property": "band gap", "method": {"name": "HSE06, without phonons or spin–orbit coupling", "program": "dft", "known_error": "In our tests on 44 magnetic insulators of 3d metals, HSE06 missed the measured gap, mostly an edge of absorption, by 0.7 eV on average, and was usually too wide."}, "notes": ["Whether the gap is direct is judged in the zone of the magnetic cell, which is twice as large as the crystal's primitive cell and folds its bands.", "Spin–orbit coupling, which is left out, may change this gap.", "An atomic sphere holds only a third to three quarters of a 4d or 5d ion's spin.", "The remaining notes are on the crystal's structure and ground state.", "The gap in r²SCAN+U may be too narrow, but a U on Mo or W can also open a gap in a crystal that is really a metal.", "r²SCAN+U can choose the wrong magnetic order, or give one to a crystal that really has none."], "caution": "Some of these results are doubtful; see the notes after them.", "structure": {"cell": {"a": 4.704, "c": 9.413}, "sites": [["Mn", "2a", 0, 0, 0], ["Ta", "2a", 0, 0, 0.3401], ["Mo", "2a", 0, 0, 0.6674], ["O", "4c", 0.1888, 0.1888, 0.4999], ["O", "4c", 0.2076, 0.2076, 0.8238], ["O", "4c", 0.2142, 0.2142, 0.1812]], "relaxed_in": "r²SCAN+U (U = 1.7 eV on Mn and 2.7 eV on Mo)", "starting_structure": "a calculated one from the Alexandria database"}, "values": {"band_gap_eV": 1.78, "gap_type": "indirect", "least_direct_gap_eV": 1.9, "band_gap_with_spin_orbit_eV": null, "sizes_of_the_largest_moments_within_atomic_spheres_μB": {"Mn": 4.11, "Mo": 0.55}}, "ground_state": {"method": "r²SCAN+U", "program": "dft", "energy_above_hull_meV_per_atom": 41, "band_gap_eV": 0.97, "band_gap_with_spin_orbit_eV": 0.95, "magnetic_order": "antiferromagnetic"}, "notes_on_the_results": {"notes": ["HSE06 can hold up moments and open a false gap in a compound of a 4d or 5d metal that is really a metal, as many ruthenates and molybdates are.", "HSE06 with spin–orbit coupling isn't set up here for magnets. The change that the coupling makes in r²SCAN+U would leave a gap of 1.76 eV, but what it does to this partly filled shell there needn't hold in HSE06."]}, "run_times": {"this_property": ["HSE06 single point with band energies (36 atoms, 32 k-points, bands at 3 k-points, spin-polarised): 2.1 min on 32 vCPUs (AMD EPYC)."]}}